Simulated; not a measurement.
{"formula": "Sc4Ta2Ge3C3", "space_group": "C2/c", "property": "orbital make-up of the electronic states", "method": {"name": "r²SCAN, with Löwdin's projections of the states", "program": "our DFT code", "known_error": "In our tests on 61 crystals, our DFT code and VASP agreed within 0.05 eV on a centre and 1 point on a share nine times in ten, but another choice of orbitals often changes a share by 10 to 60% of itself, and typically moves a centre by 0.1 eV, or by 0.3 for an early metal's d and 0.7 for a metal's p."}, "notes": ["Our DFT code projects the states on free atoms' orbitals, made orthogonal by Löwdin's method, and our own script averages over energy, so counts and shares are approximate.", "A shell's centre is the mean energy of the middle 80% of its filled states, over all its element's atoms, and its marks are the means around their 10% and 90% points. Its count includes its share of the bonds, so a formally empty shell has one too.", "Energies are from the Fermi level, and states are counted down to −17 eV. A shell may have gaps between its marks, so its centre is a mean and needn't be a level. Weight in a distant band can pull a mark far out, and the centre too.", "Densities of states are of both spins, and are converged to about 5%, except beside narrow peaks and in dips. Those at the Fermi level are averaged over about 0.1 eV, so beside a steep edge they take in its tail.", "The rest of the states lies in shells that aren't named, such as most elements' outer s, or in no orbital, as between the atoms. Most metals' empty p shells aren't projected on, so their neighbours' counts and shares take in part of that weight.", "The d shell of Sc is wide enough to take in part of the neighbours' states, so its weight in the filled states and at the Fermi level can be too high.", "These states are calculated without spin–orbit coupling, which would split Ta 5d."], "structure": {"cell": {"a": 9.814, "b": 5.68, "c": 13.817, "beta": 104.11}, "sites": [["Sc", "8f", 0.1158, 0.0754, 0.0961], ["Sc", "8f", 0.2131, 0.0885, 0.4038], ["Ta", "8f", 0.0601, 0.4128, 0.9199], ["Ge", "4e", 0, 0.8665, 0.25], ["Ge", "8f", 0.1414, 0.4449, 0.2484], ["C", "4c", 0.25, 0.25, 0], ["C", "8f", 0.0793, 0.2621, 0.5001]], "relaxed_in": "r²SCAN", "starting_structure": "a calculated one from the Open Quantum Materials Database"}, "values": {"filled_shells": {"Sc 3d": {"electrons_per_atom": 1.8, "centre_eV": -2.56, "lower_mark_eV": null, "upper_mark_eV": -0.4}, "Ta 5d": {"electrons_per_atom": 3.8, "centre_eV": null, "lower_mark_eV": null, "upper_mark_eV": -0.7}, "Ge 4s": {"electrons_per_atom": 1.5, "centre_eV": -8.59, "lower_mark_eV": -11.1, "upper_mark_eV": -4.7}, "Ge 4p": {"electrons_per_atom": 2.9, "centre_eV": -2.91, "lower_mark_eV": null, "upper_mark_eV": -1.2}, "C 2p": {"electrons_per_atom": 3.4, "centre_eV": -3.34, "lower_mark_eV": -4.9, "upper_mark_eV": -2.0}}, "states_at_the_fermi_level_per_eV_per_atom": 0.32, "mean_states_per_eV_per_atom_in_ranges_from_the_fermi_level": {"−1.5 to 0 eV": 0.29, "−0.3 to 0 eV": 0.32, "0 to 0.3 eV": 0.3, "0 to 1.5 eV": 0.41}, "shares_at_the_fermi_level_percent": {"Sc 3d": 44, "Ta 5d": 32, "Ge 4p": 13, "C 2p": 6, "Ge 4s": 1, "the rest": 4}, "states_at_the_fermi_level_per_eV_per_atom_of_its_element": {"Sc 3d": 0.43, "Ta 5d": 0.62, "Ge 4s": 0.011, "Ge 4p": 0.16, "C 2p": 0.079}}, "ground_state": {"method": "r²SCAN", "program": "our DFT code", "energy_above_hull_meV_per_atom": 65, "magnetic_order": "none"}, "notes_on_the_results": {"notes": ["Part of Ta 5d lies far down, among the s bands, which pull its lower mark down to −8.7 eV, and can pull its centre too, which comes out at −3.46 eV, so neither is given as a value.", "Part of Sc 3d lies far down, among the s bands, which pull its lower mark down to −7.8 eV, so that isn't given as a value.", "Part of Ge 4p lies far down, among the s bands, which pull its lower mark down to −6.8 eV, so that isn't given as a value.", "Within 1.5 eV of the Fermi level the density of states, per eV and atom and averaged over about 0.1 eV, is highest (0.58) at the upper end of that range. Within 1.5 eV of the Fermi level it is lowest (0.16) at −1.00 eV."]}, "run_times": {"this_property": ["Our DFT code, r²SCAN single point with density of states (24 atoms, 8×8×8 k-mesh, 14×14×14 k-mesh for the density of states): 10 min on 16 vCPUs (Intel Xeon)."]}}